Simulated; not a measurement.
{"material": "amorphous SiO₂/largely crystalline HfO₂ with an oxide layer of 50% In and 50% Mo", "family": "dipole layers between amorphous silica and largely crystalline hafnia", "design": {"dopant": "Mo", "codopant": "In", "share": 50}, "added_cations_1e14_per_cm2": {"In": 3.63, "Mo": 3.63}, "method": "Learned potentials made this structure. NEP89 quenched the two films, and PET-MAD relaxed them, and then, with every mass set to 25 u, melted the middle of the stack at 5000 K, held it at 3200 K for 4.5 ps, cooled it to 1400 K in 9 ps and then to 100 K, and relaxed it. r²SCAN at 500 eV (PAW, Γ point, dipole correction) then relaxed it for up to 12 steps, towards 0.12 eV/Å. Atoms tagged 0 stayed where the potentials put them, and those tagged 2 moved as one body. The undoped stacks' and crystalline oxides' values were calculated beforehand in the DFT code, with the same PAW files. A threshold shift is the vacuum step of a blank, which is the same stack with a layer of HfO₂, less this stack's.", "check_against_measurements": "This method missed its check: for six elements, differences between mean shifts were 0.32 V off, where 0.25 was allowed and predicting no change gives 0.44. That supports a large change's direction, and not its size. The other quantities are unchecked. No measured shift was compared for In. No measured shift was compared for Mo.", "limits": "There is no silicon channel, gate metal or fixed charge, and the layer was put at the interface by hand. The potentials have no explicit long-range electrostatics. PET-MAD's energies favour large dipoles more than r²SCAN's do, so it probably exaggerates differences between layers. The slab's free faces can set its gap. The melt's height is fixed by an assumed volume for each oxide, which the added thickness mostly repeats.", "note": "This is one small glass. Its step scatters from glass to glass by 0.6 to 1.2 V, depending on the layer, so only the mean of many is a prediction. A state's shares are as the DFT code divides it among the atoms, and another division would give other shares.", "zero_of_the_shifts": "The blank only adds HfO₂ to HfO₂, which should shift nothing, yet its vacuum step lies 0.26 ± 0.05 V from that of the stack with no layer, for an unknown cause. So the zero of these shifts is unsure by about that much, and those from the blank were mostly more negative than the measured ones. This layer's mean shift is negative from the blank and positive from the stack with no layer, so the calculation doesn't show which way it moves a threshold.", "threshold_shift_of_all_cells_V": {"mean": -0.236, "standard_error": 0.079, "cells": 126, "mean_from_the_stack_with_no_layer": 0.022}, "r2SCAN": {"vacuum_step_hafnia_less_silica_eV": -2.199, "slab_gap_eV": 2.558, "highest_filled_state_shares": {"Si": 0.03, "O": 0.96, "Hf": 0.0, "Mo": 0.0, "In": 0.01}, "lowest_empty_state_shares": {"Si": 0.0, "O": 0.38, "Hf": 0.04, "Mo": 0.55, "In": 0.03}, "threshold_shift_V": 1.039, "largest_force_left_eV_per_angstrom": 0.113, "dopants": {"In": {"effective_coordination_number": 4.73, "oxygen_bond_angstrom": 2.126, "share_of_its_oxygens_on_Si": 0.21, "share_of_its_oxygens_on_Hf": 0.58}, "Mo": {"effective_coordination_number": 4.19, "oxygen_bond_angstrom": 1.795, "share_of_its_oxygens_on_Si": 0.11, "share_of_its_oxygens_on_Hf": 0.58}}, "Si_O_Si_bridges": 44, "oxygens_on_one_Si": 8, "O_O_bonds": 0}, "structure_from_the_learned_potentials": {"cell_angstrom": [10.5, 10.5, 30.0], "elements": "Si Si O O Si O Si O Si Si O O O O O O Si O O Si O O Si O O O O O Si O O O O Si O O Si Si O O Si O Si Si O O Si Si O O O O O O Si O O O O O O O Si O O Si O Si Si O O Si O O O O O O Hf O Hf O O O Hf O O O O O O O Hf O O Hf O O O Hf O Hf Hf Hf Hf O Hf O Hf Hf O Hf O O O O O Hf O O Hf Hf O O Hf Hf O O O O O O O O O Hf Hf O O O Hf O Hf Hf Mo O In O O O O O O In O Mo O O O O In Mo O O O O In O O Mo", "tags": "01010000111000011101111001001111111001100001110001010110001110011110111022211112211121111122122211112122122121122121211221212111121112221121111211111111111111111111111111", "positions_angstrom": [[4.026, 0.804, 6.038], [8.938, 4.344, 10.342], [7.85, 9.579, 5.192], [5.53, 7.131, 12.356], [6.425, 9.243, 5.95], [7.815, 1.216, 8.406], [9.622, 6.257, 5.867], [5.628, 2.714, 8.685], [5.06, 7.699, 10.889], [2.678, 2.452, 10.566], [1.656, 5.481, 11.653], [0.784, 2.546, 5.347], [5.471, 4.987, 5.398], [0.204, 5.222, 5.167], [9.85, 6.064, 7.486], [6.199, 7.487, 9.748], [6.89, 2.035, 9.492], [1.955, 9.79, 9.287], [6.724, 6.075, 7.459], [6.743, 6.105, 9.106], [10.194, 4.238, 9.337], [3.549, 3.743, 10.097], [0.813, 4.218, 12.234], [9.876, 7.841, 5.52], [8.093, 5.905, 5.358], [4.785, 9.308, 10.978], [2.8, 4.302, 5.286], [1.184, 4.244, 7.36], [5.279, 6.466, 13.796], [6.234, 1.076, 10.638], [1.482, 6.257, 9.172], [2.022, 1.936, 9.191], [9.487, 1.132, 18.378], [4.682, 3.987, 8.98], [5.676, 5.036, 9.636], [3.598, 0.368, 7.571], [8.024, 10.09, 8.315], [2.196, 6.575, 10.621], [5.152, 7.54, 15.055], [4.524, 2.376, 5.882], [1.084, 0.961, 5.65], [5.212, 10.276, 5.566], [9.383, 9.387, 5.762], [8.8, 9.11, 11.036], [9.71, 4.356, 11.787], [3.673, 1.289, 11.086], [1.238, 4.073, 5.748], [2.177, 0.593, 8.36], [4.113, 4.438, 7.539], [5.135, 0.426, 13.016], [6.049, 7.687, 5.551], [3.791, 6.787, 10.423], [2.629, 0.649, 5.17], [7.892, 9.573, 9.816], [8.266, 8.903, 13.332], [6.734, 9.429, 7.552], [9.28, 9.691, 7.367], [1.032, 0.646, 7.238], [7.886, 3.11, 10.206], [1.524, 2.898, 11.577], [1.821, 8.004, 11.268], [10.432, 10.447, 5.069], [4.257, 4.004, 5.982], [8.908, 10.096, 12.371], [6.494, 5.4, 14.214], [1.206, 9.351, 10.65], [10.193, 8.877, 10.292], [0.467, 5.274, 8.38], [4.978, 0.376, 11.404], [8.095, 7.947, 11.97], [1.235, 0.013, 11.73], [6.55, 6.152, 5.865], [5.454, 9.906, 24.119], [7.92, 8.486, 22.777], [2.905, 10.029, 24.233], [7.863, 2.871, 13.965], [8.967, 5.066, 18.508], [0.173, 1.408, 22.23], [10.325, 4.85, 20.089], [10.428, 10.057, 24.276], [9.756, 1.483, 23.923], [9.076, 8.454, 18.681], [0.186, 8.294, 22.226], [6.501, 8.623, 18.352], [9.523, 4.82, 23.79], [7.788, 7.119, 16.644], [9.18, 3.071, 20.104], [3.492, 4.769, 18.978], [4.036, 7.001, 19.722], [0.186, 4.875, 22.174], [3.016, 6.687, 24.16], [7.944, 4.635, 22.606], [0.077, 1.324, 20.095], [0.52, 3.146, 24.069], [8.389, 6.512, 24.25], [6.676, 10.091, 22.55], [9.997, 0.292, 14.635], [1.296, 3.145, 20.512], [5.315, 5.198, 22.105], [2.379, 6.527, 18.457], [5.484, 1.43, 22.314], [5.191, 8.579, 19.924], [4.159, 8.369, 23.671], [1.849, 3.142, 22.544], [4.407, 1.003, 14.722], [2.672, 8.396, 22.257], [1.561, 10.092, 22.626], [1.3, 6.467, 20.361], [4.211, 1.183, 23.923], [7.654, 3.434, 18.745], [3.793, 2.449, 19.598], [9.581, 8.162, 23.828], [0.329, 6.572, 24.132], [5.278, 8.559, 21.976], [2.75, 4.934, 22.316], [1.509, 8.389, 18.751], [5.737, 1.873, 24.931], [5.162, 5.206, 20.045], [6.577, 10.218, 20.511], [8.607, 3.092, 24.632], [6.885, 6.461, 22.733], [7.904, 6.772, 18.893], [7.995, 1.002, 23.202], [6.22, 3.355, 20.266], [4.279, 5.07, 23.825], [3.072, 7.169, 15.327], [6.467, 5.2, 18.55], [1.239, 10.149, 20.636], [6.592, 6.845, 20.541], [3.435, 3.147, 23.994], [1.075, 4.543, 18.436], [4.201, 10.236, 19.365], [9.396, 8.029, 14.215], [5.508, 6.899, 24.107], [2.689, 1.278, 22.402], [1.642, 6.596, 22.562], [5.396, 1.45, 20.105], [10.3, 2.434, 16.267], [5.967, 4.425, 24.611], [2.669, 3.063, 16.901], [0.042, 8.43, 20.096], [2.553, 1.126, 14.522], [8.037, 10.247, 18.826], [6.796, 2.94, 23.692], [9.324, 6.948, 15.702], [3.806, 5.843, 13.953], [6.312, 8.912, 16.179], [9.267, 6.649, 20.438], [0.097, 7.409, 16.704], [1.63, 1.431, 18.66], [2.051, 8.536, 14.5], [0.99, 4.119, 13.795], [9.261, 10.221, 20.456], [0.987, 4.133, 15.767], [3.454, 7.867, 17.228], [6.844, 3.716, 14.981], [9.573, 5.24, 15.413], [0.927, 10.314, 16.798], [4.635, 10.28, 16.278], [7.471, 3.494, 16.631], [1.303, 10.232, 13.692], [2.384, 3.117, 18.623], [2.125, 5.78, 16.449], [8.291, 10.289, 16.707], [7.102, 9.273, 14.318], [5.284, 2.834, 15.001], [2.782, 9.843, 17.798], [8.141, 5.692, 9.844], [6.779, 1.484, 18.64], [9.963, 0.685, 16.356]]}, "structure_after_r2SCAN": {"cell_angstrom": [10.5, 10.5, 30.0], "elements": "Si Si O O Si O Si O Si Si O O O O O O Si O O Si O O Si O O O O O Si O O O O Si O O Si Si O O Si O Si Si O O Si Si O O O O O O Si O O O O O O O Si O O Si O Si Si O O Si O O O O O O Hf O Hf O O O Hf O O O O O O O Hf O O Hf O O O Hf O Hf Hf Hf Hf O Hf O Hf Hf O Hf O O O O O Hf O O Hf Hf O O Hf Hf O O O O O O O O O Hf Hf O O O Hf O Hf Hf Mo O In O O O O O O In O Mo O O O O In Mo O O O O In O O Mo", "tags": "01010000111000011101111001001111111001100001110001010110001110011110111022211112211121111122122211112122122121122121211221212111121112221121111211111111111111111111111111", "positions_angstrom": [[4.026, 0.804, 6.038], [8.915, 4.381, 10.313], [7.85, 9.579, 5.192], [5.495, 7.42, 12.303], [6.425, 9.243, 5.95], [7.815, 1.216, 8.406], [9.622, 6.257, 5.867], [5.628, 2.714, 8.685], [5.024, 7.82, 10.79], [2.635, 2.517, 10.527], [1.65, 5.534, 11.636], [0.784, 2.546, 5.347], [5.471, 4.987, 5.398], [0.204, 5.222, 5.167], [9.85, 6.064, 7.486], [6.2, 7.532, 9.711], [6.896, 2.047, 9.485], [1.994, 9.767, 9.258], [6.724, 6.075, 7.459], [6.729, 6.13, 9.091], [10.186, 4.244, 9.334], [3.512, 3.799, 10.058], [0.766, 4.293, 12.182], [9.876, 7.841, 5.52], [8.093, 5.905, 5.358], [4.722, 9.424, 10.826], [2.8, 4.302, 5.286], [1.184, 4.244, 7.36], [5.113, 6.89, 13.762], [6.251, 1.114, 10.664], [1.468, 6.281, 9.171], [1.982, 1.939, 9.184], [9.051, 1.8, 18.259], [4.689, 3.999, 8.971], [5.675, 5.055, 9.64], [3.598, 0.368, 7.571], [8.024, 10.09, 8.315], [2.207, 6.618, 10.6], [4.974, 8.012, 14.98], [4.524, 2.376, 5.882], [1.084, 0.961, 5.65], [5.212, 10.276, 5.566], [9.383, 9.387, 5.762], [8.893, 9.106, 11.035], [9.67, 4.432, 11.759], [3.672, 1.405, 11.058], [1.238, 4.073, 5.748], [2.177, 0.593, 8.36], [4.113, 4.438, 7.539], [4.994, 0.478, 12.985], [6.049, 7.687, 5.551], [3.799, 6.831, 10.363], [2.629, 0.649, 5.17], [7.96, 9.581, 9.838], [8.333, 9.062, 13.348], [6.734, 9.429, 7.552], [9.28, 9.691, 7.367], [1.032, 0.646, 7.238], [7.879, 3.138, 10.186], [1.487, 2.964, 11.553], [1.894, 8.049, 11.292], [10.432, 10.447, 5.069], [4.257, 4.004, 5.982], [9.091, 10.152, 12.342], [6.283, 5.8, 14.235], [1.261, 9.367, 10.633], [10.266, 8.815, 10.294], [0.467, 5.274, 8.38], [4.937, 0.448, 11.357], [8.208, 8.01, 12.063], [1.263, 0.116, 11.61], [6.55, 6.152, 5.865], [5.01, 10.627, 24.046], [7.476, 9.208, 22.704], [2.46, 10.75, 24.16], [7.745, 3.309, 13.994], [8.574, 5.737, 18.452], [-0.277, 2.13, 22.163], [9.935, 5.543, 20.004], [9.983, 10.778, 24.202], [9.312, 2.204, 23.85], [8.749, 9.155, 18.601], [-0.258, 9.0, 22.144], [6.173, 9.218, 18.274], [9.079, 5.541, 23.717], [7.604, 7.636, 16.601], [8.743, 3.753, 20.049], [3.099, 5.447, 18.916], [3.637, 7.698, 19.631], [-0.256, 5.609, 22.103], [2.571, 7.408, 24.087], [7.5, 5.356, 22.533], [-0.406, 2.04, 20.024], [0.075, 3.867, 23.996], [7.944, 7.233, 24.177], [6.231, 10.812, 22.476], [9.695, 0.811, 14.581], [0.849, 3.882, 20.468], [4.882, 5.898, 22.033], [1.962, 7.157, 18.314], [5.039, 2.152, 22.241], [4.806, 9.25, 19.834], [3.715, 9.09, 23.598], [1.405, 3.863, 22.47], [4.149, 1.347, 14.51], [2.228, 9.117, 22.184], [1.116, 10.814, 22.553], [0.878, 7.16, 20.24], [3.767, 1.904, 23.85], [7.23, 4.122, 18.694], [3.304, 3.096, 19.676], [9.137, 8.883, 23.754], [-0.116, 7.293, 24.058], [4.821, 9.292, 21.898], [2.305, 5.655, 22.243], [1.295, 9.116, 18.738], [5.292, 2.594, 24.858], [4.744, 5.92, 19.965], [6.153, 10.909, 20.435], [8.162, 3.813, 24.558], [6.441, 7.182, 22.66], [7.536, 7.472, 18.866], [7.55, 1.723, 23.129], [5.753, 4.04, 20.166], [3.834, 5.791, 23.752], [2.864, 7.666, 15.191], [6.088, 5.916, 18.502], [0.798, 10.879, 20.575], [6.181, 7.568, 20.497], [2.991, 3.868, 23.921], [0.698, 5.19, 18.333], [3.862, 10.908, 19.158], [9.426, 8.386, 14.437], [5.063, 7.62, 24.034], [2.245, 1.999, 22.329], [1.198, 7.318, 22.489], [4.97, 2.128, 20.014], [10.042, 2.974, 16.176], [5.523, 5.146, 24.538], [2.436, 3.609, 16.912], [-0.276, 9.134, 19.985], [2.291, 1.482, 14.386], [7.621, 10.922, 18.734], [6.352, 3.661, 23.619], [9.245, 7.329, 15.926], [3.621, 6.313, 13.857], [6.179, 9.445, 16.022], [8.869, 7.349, 20.385], [-0.065, 7.625, 17.135], [1.094, 2.191, 18.611], [1.742, 9.021, 14.48], [0.877, 4.177, 13.75], [8.816, 10.934, 20.371], [0.877, 4.567, 15.663], [3.123, 8.385, 17.092], [6.586, 4.101, 14.902], [9.444, 5.676, 15.438], [0.594, 10.905, 16.782], [4.417, 10.743, 16.128], [7.104, 4.044, 16.599], [0.938, 10.669, 13.564], [1.983, 3.764, 18.603], [1.915, 6.272, 16.266], [7.9, 10.884, 16.606], [7.087, 9.509, 14.174], [5.07, 3.156, 14.783], [2.552, 10.375, 17.543], [8.129, 5.736, 9.834], [6.371, 2.168, 18.576], [9.636, 1.263, 16.284]]}, "run_times": ["melt and quench of 2 cells with the learned potential PET-MAD, 64 runs (170 atoms): 1,964 to 9,350 s each on 4 vCPUs (AMD EPYC, Intel Xeon).", "r²SCAN relaxation, 128 runs (170 atoms): 116 to 1,309 s each on 16 vCPUs (AMD EPYC, Intel Xeon).", "HSE06 single point, 4 runs (170 atoms): 805 to 995 s each on 16 vCPUs (Intel Xeon)."]}